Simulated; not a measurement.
{"formula": "C22H42Si2", "space_group": "P-1", "property": "band gap under pressure", "method": {"name": "r²SCAN+rVV10, from cells of slightly less and more volume with the shape and atoms relaxed, at 0 K", "program": "dft", "known_error": "In our tests of r²SCAN on nine mostly stiff crystals without moments, the gap's dE/d ln V was on average 1.0 eV from the measured one and its dE/dP 7 meV per GPa, though a soft crystal's error per GPa can be many times that."}, "notes": ["Its molecules, chains or layers are only weakly bound to one another, so the modulus, and any slope per GPa, is rough.", "The remaining notes are on the crystal's structure and ground state.", "In a crystal of molecules, the gap in r²SCAN+rVV10 was typically 35 to 45% narrower than by G₀W₀ in our tests."], "structure": {"cell": {"a": 6.917, "b": 7.878, "c": 10.346, "alpha": 90.77, "beta": 83.16, "gamma": 80.17}, "sites": [["Si", "2i", 0.2508, 0.2206, 0.2304], ["C", "2i", 0.0149, 0.7299, 0.8038], ["C", "2i", 0.0283, 0.7551, 0.9492], ["C", "2i", 0.1134, 0.5477, 0.7549], ["C", "2i", 0.1269, 0.2049, 0.4999], ["C", "2i", 0.2404, 0.8598, 0.2427], ["C", "2i", 0.2635, 0.2913, 0.4042], ["C", "2i", 0.3617, 0.9895, 0.1801], ["C", "2i", 0.3831, 0.3567, 0.1213], ["C", "2i", 0.4201, 0.0609, 0.8004], ["C", "2i", 0.458, 0.4489, 0.0428], ["C", "2i", 0.4713, 0.2716, 0.4453], ["H", "2i", -0.0245, 0.2237, 0.4753], ["H", "2i", 0.027, 0.4517, 0.7941], ["H", "2i", 0.0485, 0.1185, 0.0122], ["H", "2i", 0.0387, 0.3415, -0.0048], ["H", "2i", 0.0928, 0.8228, 0.75], ["H", "2i", 0.0854, 0.8885, 0.2256], ["H", "2i", 0.1291, 0.5344, 0.6487], ["H", "2i", 0.121, 0.2564, 0.5991], ["H", "2i", 0.1822, 0.7412, 0.9682], ["H", "2i", 0.1789, 0.0659, 0.5015], ["H", "2i", 0.203, 0.4302, 0.4067], ["H", "2i", 0.2611, 0.5145, 0.7853], ["H", "2i", 0.2443, 0.8577, 0.3479], ["H", "2i", 0.3005, 0.7293, 0.2034], ["H", "2i", 0.3532, 0.9844, 0.0747], ["H", "2i", 0.3315, 0.967, 0.8402], ["H", "2i", 0.3573, 0.1863, 0.8482], ["H", "2i", 0.4027, 0.0719, 0.6971], ["H", "2i", 0.4284, 0.6709, 0.6236], ["H", "2i", 0.4671, 0.3336, 0.5413], ["H", "2i", 0.4644, 0.8641, 0.5476]], "relaxed_in": "r²SCAN+rVV10", "starting_structure": "a measured one from the Crystallography Open Database"}, "values": {"gap_slope_with_pressure_meV_per_GPa": -159, "gap_slope_with_log_volume_eV": 1.51, "least_direct_gap_slope_with_log_volume_eV": 1.51, "hydrostatic_bulk_modulus_GPa": 9.5}, "ground_state": {"method": "r²SCAN+rVV10", "program": "dft", "energy_above_hull_meV_per_atom": 116, "band_gap_eV": 3.72, "magnetic_order": "none"}, "notes_on_the_results": {"notes": ["With 2% less and more volume (steps of 0.02 in ln V), and the shape and atoms relaxed, the pressure changes by +0.21 and −0.17 GPa, which is a bulk modulus of 9.5 GPa. Each 1% of volume changes a by 0.43%, b by 0.31% and c by 0.26%, and the angles too.", "The r²SCAN+rVV10 gap changes by −31 meV when squeezed and by +30 meV when stretched, so dE/d ln V is 1.51 eV and dE/dP is −158.8 meV per GPa.", "The gap stays direct, so the least direct gap has nearly the same slope.", "The remaining notes are on the crystal's structure and ground state.", "Its volume ends 6% smaller than in the measured structure from which it began. The calculation leaves out thermal and zero-point expansion."]}, "run_times": {"this_property": ["r²SCAN+rVV10 relaxation in a fixed cell, 11 runs (66 atoms, 80 k-points): from 39 s (1 step) to 3.1 min (6 steps) on 16 vCPUs (Intel Xeon), summing to 15 min.", "r²SCAN+rVV10 single point with band energies, 3 runs (66 atoms, bands at 38 k-points): from 25 s (24 k-points) to 37 s (18 k-points) on 16 vCPUs (Intel Xeon), summing to 95 s.", "Together these used 4.3 vCPU-hours."]}}